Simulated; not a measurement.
{"title": "Infrared bands before and after a step. Ligand exchange on a hydrogen-ended face, on Si(100)-(2×1), with one H on each dimer atom: Hf(NEtMe)₄ binds at Si–H and loses NEtMe as HNEtMe", "sort": "ligand exchange on a hydrogen-ended face", "process": "Steps of this sort occur in a precursor's half-cycle of atomic layer deposition. These molecules and this surface are one of many combinations that were calculated for comparison, and need not be a working process.", "equation": "Si–H* + Hf(NEtMe)₄ → Si–Hf(NEtMe)₃* + HNEtMe", "notation": "A star marks what is bound to the surface. NEtMe is ethylmethylamido.", "surface": "Si(100)-(2×1), with one H on each dimer atom", "molecules": ["Hf(NEtMe)₄, tetrakis(ethylmethylamido)hafnium (TEMAH)", "HNEtMe, ethylmethylamine"], "series": [{"series": "on several surfaces: Hf(NEtMe)₄ binds at X–H and loses NEtMe as HNEtMe", "what_changes": "the surface", "here": "Si(100)-(2×1), with one H on each dimer atom"}, {"series": "on Si(100)-(2×1), with one H on each dimer atom: M(NEtMe)₄ binds at Si–H and loses NEtMe as HNEtMe", "what_changes": "the central atom M", "here": "Hf"}, {"series": "on Si(100)-(2×1), with one H on each dimer atom: HfL₄ binds at Si–H and loses L as HL", "what_changes": "the ligand L", "here": "NEtMe"}], "method": {"structures": "The slab was cut from the bulk crystal, with 7 atomic layers and an H-capped back. The lowest 2 layers and their H are held. The cell has r²SCAN+rVV10's own lattice constants. This is the flat monohydride, whereas a wafer that was last cleaned in HF is rougher and richer in H. A learned potential (or in a few steps a rule) proposed the step's product, and r²SCAN+rVV10 in our DFT code relaxed it and the surface before the step. Lower forms may exist. The periodic cell is 10.87 by 10.87 Å at 90°, with about 10 Å of vacuum along z. For this record each method relaxed all but the 32 held atoms again, in that same cell, by our quasi-Newton optimiser on VASP's forces, to 0.015 eV/Å unless a doubt says otherwise.", "dft": "Plane-wave PAW DFT in VASP 6.6.1, with a cutoff of 520 eV, a 2×2 mesh of k-points shifted from Γ by 0.5 and 0.5 of a step, Gaussian smearing of 0.01 eV, a dipole correction, and no spin unless a note says so. A value is r²SCAN+rVV10's unless it names another method.", "vibrations": "Each method's force constants are from central differences of its forces, at ±0.03 Å, or ±0.015 Å for an H on C, N, O, F or another H. Only the atoms whose positions are listed move: the added and the reacting groups, some other groups whose bond to H the step stretches, shortens or turns, and some of the atoms that hold them. The others are held in place, and atoms that a translation of the slab relates share their constants.", "bands": "A band gathers nearby modes with one assignment, and gives their summed intensity and their mean wavenumber, weighted by the intensities of r²SCAN+rVV10's modes. Another method's modes, and those with every moving H replaced by D, are matched by overlap, and left out where that is poor. Modes under 300 cm⁻¹ aren't given, nor the slab's own, nor most that are dark because like groups move out of phase. A band's coupling is the kinetic energy that the held neighbours would have as free masses, as a share of its own. It's stated from 4%, where the band is less sure, and the band is left out from 8%, or from 30% for a ligand's own motion. Some that are given still lie among the slab's own phonons, and would mix with them.", "assignments": "Our code makes the assignments, by each bond's share of the potential energy and the bends' kinetic energies. Shares are rough for bends, and for bonds in a ring or a bridge, so a name with a share under half is unsure too. “On” lists a group's bonded neighbours, and a dash says nothing of a bond's order. Symmetric and antisymmetric compare a bridge's bonds to like atoms, and otherwise the like bonds of the atom that is named first. A skeletal bend changes the directions of the named atom's bonds to heavy atoms. Its share is scaled down above 1100 cm⁻¹, where such motion is mostly recoil. A force constant is the Cartesian one between the bond's two atoms, along the bond, and not a valence one.", "intensities": "An intensity is the usual double-harmonic one, per mole of cells, for only the named directions of the field. The normal one is from the slope of the whole cell's dipole, so it includes the slab's screening, and is that for a field in the vacuum. That slope is found from the forces in fields of ±0.1 V/Å. The in-plane one sums both directions, from PBEsol's Born charges by perturbation theory, with no dipole correction. These are rough on so few k-points, and what their sum misses zero by is taken off the slab's own heavy atoms. ", "anharmonicity": "“With anharmonicity” is an estimate for stretches of H, which takes each bond as a Morse oscillator whose exponent is from DFT's forces at ±0.06 Å, with one exponent for all of a carbon's H. It's rough for hydrogen-bonded groups."}, "known_errors": ["Against 31 measured bands of groups on semiconductors, r²SCAN+rVV10's wavenumbers (with anharmonicity for stretches of H, and otherwise harmonic) are a median 0.6% off, or 12 cm⁻¹, with 12 too high. 30 are within 6%, and the worst is 7% off. Of 23 differences of 20 cm⁻¹ or more between like bands, 23 have the right sign, and their median error is 30%. That passed our marks, which were a median of 2.5%, nine in ten within 6%, four signs in five, and differences to 50%.", "Intensities weren't checked on surfaces. In 21 measured bands of 8 small gases, r²SCAN+rVV10's are a median 18% off, and lie between 0.7 and 1.6 times the measured ones, which are themselves unsure by 10 to 20%.", "The former's intensities of over 10 km/mol changed by a median of under 1% (at most 87%).", "The former's intensities of over 10 km/mol changed by a median 3% (at most 25%).", "Wavenumbers are unscaled, and are for this one structure at rest, with its periodic images moving in phase. Overtones, Fermi resonances, line widths, temperature, other conformers and sites, and coupling to groups that are held are all left out."], "before_the_step": {"moving_atoms": "Si₃H₃", "modes_given": "9 of 18", "bands": [{"assignment": "Si–H stretch of SiH on three Si", "at": "Si49 Si53 Si55", "modes": 3, "harmonic_per_cm": {"r²SCAN+rVV10": 2156, "rev-vdW-DF2": 2081, "PBEsol": 2096}, "with_anharmonicity_per_cm": 2075, "harmonic_with_D_per_cm": 1550, "bond_Å": {"r²SCAN+rVV10": 1.493, "rev-vdW-DF2": 1.505, "PBEsol": 1.506}, "force_constant_eV_per_Å2": 16.1}, {"assignment": "bend of SiH on three Si", "at": "Si49 Si53 Si55", "modes": 6, "harmonic_per_cm": {"r²SCAN+rVV10": 618, "rev-vdW-DF2": 591, "PBEsol": 582}, "range_per_cm": [612, 623], "harmonic_with_D_per_cm": 458, "normal_intensity_km_per_mol": {"r²SCAN+rVV10": 0.7, "rev-vdW-DF2": 0.7, "PBEsol": 0.4}}], "agreement": "rev-vdW-DF2's wavenumbers lie a mean 3.9% below r²SCAN+rVV10's. PBEsol's wavenumbers lie a mean 4.3% below r²SCAN+rVV10's.", "positions_Å": "Si49 3.23 4.93 13.69; Si53 7.65 5.94 13.69; Si55 8.66 10.36 13.69; H73 2.85 5.31 15.09; H77 8.02 5.57 15.09; H79 8.28 10.74 15.09"}, "after_the_step": {"moving_atoms": "HfSi₃C₉H₂₆N₃", "modes_given": "87 of 126", "bands": [{"assignment": "antisymmetric C–H stretch of CH₃ on C", "at": "C94 C106 C118", "modes": 6, "harmonic_per_cm": {"r²SCAN+rVV10": 3089, "rev-vdW-DF2": 3006, "PBEsol": 3028}, "range_per_cm": [3081, 3094], "with_anharmonicity_per_cm": 2960, "harmonic_with_D_per_cm": 2288, "normal_intensity_km_per_mol": {"r²SCAN+rVV10": 29, "rev-vdW-DF2": 27, "PBEsol": 20}, "in_plane_intensity_km_per_mol": {"PBEsol": 120}, "bond_Å": {"r²SCAN+rVV10": 1.094, "rev-vdW-DF2": 1.102, "PBEsol": 1.103}, "force_constant_eV_per_Å2": 29.7}, {"assignment": "antisymmetric C–H stretch of CH₃ on N", "at": "C109", "modes": 1, "harmonic_per_cm": {"r²SCAN+rVV10": 3074, "rev-vdW-DF2": 2994, "PBEsol": 3011}, "with_anharmonicity_per_cm": 2944, "harmonic_with_D_per_cm": 2275, "normal_intensity_km_per_mol": {"r²SCAN+rVV10": 0.2, "rev-vdW-DF2": 0.3, "PBEsol": 0.3}, "in_plane_intensity_km_per_mol": {"PBEsol": 20}, "bond_Å": {"r²SCAN+rVV10": 1.094, "rev-vdW-DF2": 1.102, "PBEsol": 1.104}, "force_constant_eV_per_Å2": 29.5}, {"assignment": "C–H stretch of CH₂ on C and N", "at": "C95 C119", "modes": 2, "harmonic_per_cm": {"r²SCAN+rVV10": 3038, "rev-vdW-DF2": 2959, "PBEsol": 2971}, "with_anharmonicity_per_cm": 2901, "harmonic_with_D_per_cm": 2246, "normal_intensity_km_per_mol": {"r²SCAN+rVV10": 2.4, "rev-vdW-DF2": 2.0, "PBEsol": 1.0}, "in_plane_intensity_km_per_mol": {"PBEsol": 20}, "bond_Å": {"r²SCAN+rVV10": 1.095, "rev-vdW-DF2": 1.104, "PBEsol": 1.106}, "force_constant_eV_per_Å2": 28.9}, {"assignment": "symmetric C–H stretch of CH₃ on C", "at": "C94 C106 C118", "modes": 3, "harmonic_per_cm": {"r²SCAN+rVV10": 3011, "rev-vdW-DF2": 2935, "PBEsol": 2948}, "range_per_cm": [3005, 3014], "with_anharmonicity_per_cm": 2882, "harmonic_with_D_per_cm": 2163, "normal_intensity_km_per_mol": {"r²SCAN+rVV10": 28, "rev-vdW-DF2": 23, "PBEsol": 20}, "in_plane_intensity_km_per_mol": {"PBEsol": 84}, "bond_Å": {"r²SCAN+rVV10": 1.094, "rev-vdW-DF2": 1.102, "PBEsol": 1.103}, "force_constant_eV_per_Å2": 29.6}, {"assignment": "antisymmetric C–H stretch of CH₃ on N", "at": "C97 C109 C121", "modes": 5, "harmonic_per_cm": {"r²SCAN+rVV10": 2995, "rev-vdW-DF2": 2916, "PBEsol": 2922}, "range_per_cm": [2986, 3022], "with_anharmonicity_per_cm": 2860, "harmonic_with_D_per_cm": 2217, "normal_intensity_km_per_mol": {"r²SCAN+rVV10": 42, "rev-vdW-DF2": 39, "PBEsol": 35}, "in_plane_intensity_km_per_mol": {"PBEsol": 180}, "bond_Å": {"r²SCAN+rVV10": 1.1, "rev-vdW-DF2": 1.108, "PBEsol": 1.111}, "force_constant_eV_per_Å2": 27.8}, {"assignment": "C–H stretch of CH₂ on C and N", "at": "C95 C119", "modes": 2, "harmonic_per_cm": {"r²SCAN+rVV10": 2943, "rev-vdW-DF2": 2863, "PBEsol": 2872}, "range_per_cm": [2940, 2949], "by_field_per_cm": {"normal": 2949, "in_plane": 2941}, "with_anharmonicity_per_cm": 2806, "harmonic_with_D_per_cm": 2147, "normal_intensity_km_per_mol": {"r²SCAN+rVV10": 44, "rev-vdW-DF2": 45, "PBEsol": 46}, "in_plane_intensity_km_per_mol": {"PBEsol": 91}, "bond_Å": {"r²SCAN+rVV10": 1.102, "rev-vdW-DF2": 1.111, "PBEsol": 1.113}, "force_constant_eV_per_Å2": 27.1}, {"assignment": "symmetric C–H stretch of CH₃ on N", "at": "C97 C109 C121", "modes": 3, "harmonic_per_cm": {"r²SCAN+rVV10": 2942, "rev-vdW-DF2": 2868, "PBEsol": 2869}, "range_per_cm": [2926, 2954], "with_anharmonicity_per_cm": 2810, "harmonic_with_D_per_cm": 2112, "normal_intensity_km_per_mol": {"r²SCAN+rVV10": 15, "rev-vdW-DF2": 11, "PBEsol": 8.8}, "in_plane_intensity_km_per_mol": {"PBEsol": 210}, "bond_Å": {"r²SCAN+rVV10": 1.101, "rev-vdW-DF2": 1.109, "PBEsol": 1.112}, "force_constant_eV_per_Å2": 27.6}, {"assignment": "antisymmetric C–H stretch of CH₂ on C and N", "at": "C107", "modes": 1, "harmonic_per_cm": {"r²SCAN+rVV10": 2935, "rev-vdW-DF2": 2862, "PBEsol": 2865}, "with_anharmonicity_per_cm": 2796, "harmonic_with_D_per_cm": 2171, "normal_intensity_km_per_mol": {"r²SCAN+rVV10": 3.5, "rev-vdW-DF2": 5.8, "PBEsol": 4.5}, "in_plane_intensity_km_per_mol": {"PBEsol": 72}, "bond_Å": {"r²SCAN+rVV10": 1.105, "rev-vdW-DF2": 1.113, "PBEsol": 1.115}, "force_constant_eV_per_Å2": 26.6}, {"assignment": "symmetric C–H stretch of CH₂ on C and N", "at": "C107", "modes": 1, "harmonic_per_cm": {"r²SCAN+rVV10": 2892, "rev-vdW-DF2": 2820, "PBEsol": 2801}, "with_anharmonicity_per_cm": 2753, "harmonic_with_D_per_cm": 2106, "normal_intensity_km_per_mol": {"r²SCAN+rVV10": 5.9, "rev-vdW-DF2": 3.9, "PBEsol": 2.6}, "in_plane_intensity_km_per_mol": {"PBEsol": 44}, "bond_Å": {"r²SCAN+rVV10": 1.108, "rev-vdW-DF2": 1.116, "PBEsol": 1.121}, "force_constant_eV_per_Å2": 25.8}, {"assignment": "Si–H stretch of SiH on three Si", "at": "Si49 Si53", "modes": 2, "harmonic_per_cm": {"r²SCAN+rVV10": 2133, "rev-vdW-DF2": 2057, "PBEsol": 2071}, "range_per_cm": [2130, 2139], "with_anharmonicity_per_cm": 2052, "harmonic_with_D_per_cm": 1534, "bond_Å": {"r²SCAN+rVV10": 1.496, "rev-vdW-DF2": 1.509, "PBEsol": 1.51}, "force_constant_eV_per_Å2": 15.7}, {"assignment": "scissor of CH₂ on C and N", "at": "C95 C119", "share_percent": 47, "mixed_with": "antisymmetric deformation of CH₃ on C (33%); antisymmetric deformation of CH₃ on N (16%)", "modes": 2, "harmonic_per_cm": {"r²SCAN+rVV10": 1482, "rev-vdW-DF2": 1442, "PBEsol": 1417}, "range_per_cm": [1470, 1490], "harmonic_with_D_per_cm": 1089, "normal_intensity_km_per_mol": {"r²SCAN+rVV10": 2.2, "rev-vdW-DF2": 1.9, "PBEsol": 2.0}, "in_plane_intensity_km_per_mol": {"PBEsol": 9.2}}, {"assignment": "antisymmetric deformation of CH₃ on N", "at": "C97 C109 C121", "share_percent": 71, "mixed_with": "antisymmetric deformation of CH₃ on C (12%)", "modes": 6, "harmonic_per_cm": {"r²SCAN+rVV10": 1475, "rev-vdW-DF2": 1433, "PBEsol": 1406}, "range_per_cm": [1428, 1499], "by_field_per_cm": {"normal": 1478, "in_plane": 1473}, "harmonic_with_D_per_cm": 1057, "normal_intensity_km_per_mol": {"r²SCAN+rVV10": 18, "rev-vdW-DF2": 19, "PBEsol": 22}, "in_plane_intensity_km_per_mol": {"PBEsol": 43}}, {"assignment": "antisymmetric deformation of CH₃ on C", "at": "C94 C106 C118", "share_percent": 62, "mixed_with": "scissor of CH₂ on C and N (21%); antisymmetric deformation of CH₃ on N (10%)", "modes": 7, "harmonic_per_cm": {"r²SCAN+rVV10": 1471, "rev-vdW-DF2": 1429, "PBEsol": 1406}, "range_per_cm": [1454, 1493], "harmonic_with_D_per_cm": 1059, "normal_intensity_km_per_mol": {"r²SCAN+rVV10": 1.3, "rev-vdW-DF2": 1.3, "PBEsol": 3.1}, "in_plane_intensity_km_per_mol": {"PBEsol": 100}}, {"assignment": "umbrella of CH₃ on N", "at": "C97 C109 C121", "modes": 3, "harmonic_per_cm": {"r²SCAN+rVV10": 1436, "rev-vdW-DF2": 1396, "PBEsol": 1372}, "range_per_cm": [1433, 1444], "normal_intensity_km_per_mol": {"r²SCAN+rVV10": 2.3, "rev-vdW-DF2": 0.2, "PBEsol": 3.1}, "in_plane_intensity_km_per_mol": {"PBEsol": 42}}, {"assignment": "umbrella of CH₃ on C", "at": "C94 C106 C118", "share_percent": 77, "modes": 3, "harmonic_per_cm": {"r²SCAN+rVV10": 1383, "rev-vdW-DF2": 1347, "PBEsol": 1325}, "normal_intensity_km_per_mol": {"r²SCAN+rVV10": 9.4, "rev-vdW-DF2": 7.4, "PBEsol": 9.8}, "in_plane_intensity_km_per_mol": {"PBEsol": 63}}, {"assignment": "wag of CH₂ on C and N", "at": "C95 C107 C119", "share_percent": 63, "mixed_with": "umbrella of CH₃ on C (20%)", "modes": 3, "harmonic_per_cm": {"r²SCAN+rVV10": 1364, "rev-vdW-DF2": 1327, "PBEsol": 1307}, "range_per_cm": [1358, 1371], "normal_intensity_km_per_mol": {"r²SCAN+rVV10": 3.0, "rev-vdW-DF2": 4.2, "PBEsol": 3.4}, "in_plane_intensity_km_per_mol": {"PBEsol": 55}}, {"assignment": "twist of CH₂ on C and N", "at": "C95 C107 C119", "share_percent": 58, "modes": 3, "harmonic_per_cm": {"r²SCAN+rVV10": 1333, "rev-vdW-DF2": 1291, "PBEsol": 1279}, "normal_intensity_km_per_mol": {"r²SCAN+rVV10": 2.6, "rev-vdW-DF2": 2.5, "PBEsol": 1.6}, "in_plane_intensity_km_per_mol": {"PBEsol": 32}}, {"assignment": "rock of CH₃ on N", "at": "C97 C121", "share_percent": 33, "mixed_with": "rock of CH₃ on C (18%)", "modes": 2, "harmonic_per_cm": {"r²SCAN+rVV10": 1241, "rev-vdW-DF2": 1205, "PBEsol": 1206}, "normal_intensity_km_per_mol": {"r²SCAN+rVV10": 9.7, "rev-vdW-DF2": 10, "PBEsol": 21}, "in_plane_intensity_km_per_mol": {"PBEsol": 110}}, {"assignment": "rock of CH₃ on C", "at": "C106", "share_percent": 21, "mixed_with": "N–C stretch of CH₃ on N (18%)", "modes": 1, "harmonic_per_cm": {"r²SCAN+rVV10": 1227, "rev-vdW-DF2": 1190}, "normal_intensity_km_per_mol": {"r²SCAN+rVV10": 1.8, "rev-vdW-DF2": 1.8}}, {"assignment": "N–C stretch of CH₂ on C and N", "at": "C95 C107 C119", "share_percent": 34, "mixed_with": "N–C stretch of CH₃ on N (26%)", "modes": 3, "harmonic_per_cm": {"r²SCAN+rVV10": 1182, "rev-vdW-DF2": 1154, "PBEsol": 1163}, "range_per_cm": [1175, 1194], "normal_intensity_km_per_mol": {"r²SCAN+rVV10": 21, "rev-vdW-DF2": 17, "PBEsol": 8.6}, "in_plane_intensity_km_per_mol": {"PBEsol": 68}, "bond_Å": {"r²SCAN+rVV10": 1.453, "rev-vdW-DF2": 1.458, "PBEsol": 1.449}, "force_constant_eV_per_Å2": 19.0}, {"assignment": "rock of CH₃ on N", "at": "C97 C109 C121", "share_percent": 54, "mixed_with": "rock of CH₃ on C (18%)", "modes": 5, "harmonic_per_cm": {"r²SCAN+rVV10": 1115, "rev-vdW-DF2": 1082, "PBEsol": 1070}, "range_per_cm": [1095, 1130], "normal_intensity_km_per_mol": {"r²SCAN+rVV10": 5.3, "rev-vdW-DF2": 5.3, "PBEsol": 5.0}, "in_plane_intensity_km_per_mol": {"PBEsol": 13}}, {"assignment": "rock of CH₃ on C", "at": "C94 C106", "share_percent": 32, "mixed_with": "C–C stretch of CH₃ on C (21%); rock of CH₃ on N (15%)", "modes": 3, "harmonic_per_cm": {"r²SCAN+rVV10": 1078, "rev-vdW-DF2": 1048, "PBEsol": 1046}, "range_per_cm": [1071, 1097], "normal_intensity_km_per_mol": {"r²SCAN+rVV10": 2.4, "rev-vdW-DF2": 1.9, "PBEsol": 0.7}, "in_plane_intensity_km_per_mol": {"PBEsol": 3.8}}, {"assignment": "C–C stretch of CH₃ on C", "at": "C118", "share_percent": 33, "mixed_with": "rock of CH₃ on C (28%)", "modes": 1, "harmonic_per_cm": {"r²SCAN+rVV10": 1073, "rev-vdW-DF2": 1043, "PBEsol": 1045}, "normal_intensity_km_per_mol": {"r²SCAN+rVV10": 3.7, "rev-vdW-DF2": 3.1, "PBEsol": 1.1}, "in_plane_intensity_km_per_mol": {"PBEsol": 3.2}, "bond_Å": {"r²SCAN+rVV10": 1.526, "rev-vdW-DF2": 1.531, "PBEsol": 1.524}, "force_constant_eV_per_Å2": 17.5}, {"assignment": "C–C stretch of CH₃ on C", "at": "C106", "share_percent": 28, "mixed_with": "N–C stretch of CH₃ on N (23%); N–C stretch of CH₂ on C and N (20%)", "modes": 1, "harmonic_per_cm": {"r²SCAN+rVV10": 1008, "rev-vdW-DF2": 983, "PBEsol": 993}, "normal_intensity_km_per_mol": {"r²SCAN+rVV10": 0.4, "rev-vdW-DF2": 0.4, "PBEsol": 0.2}, "in_plane_intensity_km_per_mol": {"PBEsol": 62}, "bond_Å": {"r²SCAN+rVV10": 1.522, "rev-vdW-DF2": 1.528, "PBEsol": 1.521}, "force_constant_eV_per_Å2": 17.6}, {"assignment": "N–C stretch of CH₃ on N", "at": "C97 C121", "share_percent": 45, "mixed_with": "C–C stretch of CH₃ on C (26%)", "modes": 2, "harmonic_per_cm": {"r²SCAN+rVV10": 984, "rev-vdW-DF2": 960, "PBEsol": 974}, "normal_intensity_km_per_mol": {"r²SCAN+rVV10": 7.0, "rev-vdW-DF2": 6.5, "PBEsol": 8.8}, "in_plane_intensity_km_per_mol": {"PBEsol": 150}, "bond_Å": {"r²SCAN+rVV10": 1.455, "rev-vdW-DF2": 1.46, "PBEsol": 1.451}, "force_constant_eV_per_Å2": 19.1}, {"assignment": "C–C stretch of CH₃ on C", "at": "C94 C118", "share_percent": 33, "mixed_with": "N–C stretch of CH₂ on C and N (17%)", "modes": 2, "harmonic_per_cm": {"r²SCAN+rVV10": 900, "rev-vdW-DF2": 876, "PBEsol": 883}, "range_per_cm": [899, 904], "harmonic_with_D_per_cm": 742, "normal_intensity_km_per_mol": {"r²SCAN+rVV10": 4.8, "rev-vdW-DF2": 5.0, "PBEsol": 3.7}, "in_plane_intensity_km_per_mol": {"PBEsol": 82}, "bond_Å": {"r²SCAN+rVV10": 1.526, "rev-vdW-DF2": 1.531, "PBEsol": 1.524}, "force_constant_eV_per_Å2": 17.4}, {"assignment": "N–C stretch of CH₂ on C and N", "at": "C107", "share_percent": 37, "mixed_with": "C–C stretch of CH₃ on C (29%)", "modes": 1, "harmonic_per_cm": {"r²SCAN+rVV10": 876, "rev-vdW-DF2": 853, "PBEsol": 862}, "harmonic_with_D_per_cm": 735, "normal_intensity_km_per_mol": {"r²SCAN+rVV10": 0.0, "rev-vdW-DF2": 0.0, "PBEsol": 0.1}, "in_plane_intensity_km_per_mol": {"PBEsol": 53}, "bond_Å": {"r²SCAN+rVV10": 1.456, "rev-vdW-DF2": 1.461, "PBEsol": 1.452}, "force_constant_eV_per_Å2": 18.4}, {"assignment": "rock of CH₂ on C and N", "at": "C95 C107 C119", "share_percent": 46, "mixed_with": "rock of CH₃ on C (44%)", "modes": 3, "harmonic_per_cm": {"r²SCAN+rVV10": 792, "rev-vdW-DF2": 772, "PBEsol": 760}, "range_per_cm": [789, 797], "harmonic_with_D_per_cm": 587, "normal_intensity_km_per_mol": {"r²SCAN+rVV10": 0.2, "rev-vdW-DF2": 0.2, "PBEsol": 0.1}, "in_plane_intensity_km_per_mol": {"PBEsol": 12}}, {"assignment": "bend of SiH on three Si", "at": "Si49 Si53", "modes": 4, "harmonic_per_cm": {"r²SCAN+rVV10": 621, "rev-vdW-DF2": 594, "PBEsol": 584}, "range_per_cm": [612, 632], "harmonic_with_D_per_cm": 459, "normal_intensity_km_per_mol": {"r²SCAN+rVV10": 0.5, "rev-vdW-DF2": 0.4, "PBEsol": 0.3}}, {"assignment": "Hf–N stretch of N on two C and Hf", "at": "N96 N108 N120", "share_percent": 32, "mixed_with": "rock of CH₃ on C (18%)", "modes": 3, "harmonic_per_cm": {"r²SCAN+rVV10": 580, "rev-vdW-DF2": 565, "PBEsol": 565}, "range_per_cm": [573, 583], "harmonic_with_D_per_cm": 504, "bond_Å": {"r²SCAN+rVV10": 2.007, "rev-vdW-DF2": 2.017, "PBEsol": 2.006}, "force_constant_eV_per_Å2": 20.0}, {"assignment": "skeletal bend at N on two C and Hf", "at": "N96 N120", "share_percent": 41, "mixed_with": "skeletal bend at Hf on three N and Si (29%)", "modes": 2, "harmonic_per_cm": {"r²SCAN+rVV10": 428, "rev-vdW-DF2": 415, "PBEsol": 405}, "range_per_cm": [425, 434], "by_field_per_cm": {"normal": 433, "in_plane": 425}, "harmonic_with_D_per_cm": 382}, {"assignment": "skeletal bend at N on two C and Hf", "at": "N108", "share_percent": 34, "mixed_with": "skeletal bend at Hf on three N and Si (24%); Hf–N stretch of N on two C and Hf (17%)", "modes": 1, "harmonic_per_cm": {"r²SCAN+rVV10": 387, "rev-vdW-DF2": 378, "PBEsol": 380}, "harmonic_with_D_per_cm": 345, "normal_intensity_km_per_mol": {"r²SCAN+rVV10": 1.7, "rev-vdW-DF2": 1.6, "PBEsol": 1.3}}], "agreement": "rev-vdW-DF2's wavenumbers lie a mean 2.8% below r²SCAN+rVV10's, and it agrees on the order of 96 of 96 pairs of bands 20 to 200 cm⁻¹ apart. PBEsol's wavenumbers lie a mean 3.0% below r²SCAN+rVV10's, and it agrees on the order of 89 of 89 pairs of bands 20 to 200 cm⁻¹ apart."}, "difference_spectrum": {"about": "r²SCAN+rVV10's harmonic spectrum of the moving groups alone, after the step less before, for a field along the normal, with Gaussian lines 20 cm⁻¹ wide at half height. These are its largest peaks above 950 cm⁻¹ that come from the bands given, each as the km/mol of one line of the same height. A band that only shifts makes a loss beside a gain, though one of the two can be too low or too weak to be listed. Gases aren't included. Nor are any groups that were held, whose intensities can change by as much or more, as an adsorbate screens or turns them.", "peaks": [{"per_cm": 3087, "gain": 23, "mostly": "antisymmetric C–H stretch of CH₃ on C"}, {"per_cm": 3003, "gain": 43, "mostly": "antisymmetric C–H stretch of CH₃ on N"}, {"per_cm": 2949, "mostly": "C–H stretch of CH₂ on C and N"}, {"per_cm": 2892, "gain": 5.9, "mostly": "symmetric C–H stretch of CH₂ on C and N"}, {"per_cm": 2157, "mostly": "Si–H stretch of SiH on three Si"}, {"per_cm": 2133, "mostly": "Si–H stretch of SiH on three Si"}, {"per_cm": 1496, "gain": 11, "mostly": "antisymmetric deformation of CH₃ on N"}, {"per_cm": 1466, "gain": 6.0, "mostly": "antisymmetric deformation of CH₃ on N"}, {"per_cm": 1383, "gain": 9.7, "mostly": "umbrella of CH₃ on C"}, {"per_cm": 1242, "gain": 9.9, "mostly": "rock of CH₃ on N"}, {"per_cm": 1177, "gain": 17, "mostly": "N–C stretch of CH₂ on C and N"}, {"per_cm": 986, "gain": 7.0, "mostly": "N–C stretch of CH₃ on N"}], "held_groups": "By PBEsol's forces in fields of ±0.1 V/Å, and with each bond as a local mode, the held bonds' stretches' summed normal intensity goes from 68 to 50 km/mol for 5 Si–H."}, "run_times": ["r²SCAN+rVV10 relaxation in VASP, after a rough warm-up in PBEsol, 2 runs (80 to 116 atoms): 353 to 636 s each on 32 vCPUs (AMD EPYC, Intel Xeon).", "r²SCAN+rVV10 force constants and dipole derivatives by finite differences in VASP, after a rough warm-up in PBEsol, 13 runs (80 to 116 atoms): 975 to 9,879 s each on 32 vCPUs (AMD EPYC, Intel Xeon).", "r²SCAN+rVV10 forces in two fields along the normal in VASP, after a rough warm-up in PBEsol, 2 runs (80 to 116 atoms): 317 to 1,106 s each on 32 vCPUs (AMD EPYC).", "rev-vdW-DF2 relaxation in VASP, after a rough warm-up in PBEsol, 2 runs (80 to 116 atoms): 439 to 1,921 s each on 16 vCPUs (AMD EPYC, Intel Xeon).", "rev-vdW-DF2 force constants and dipole derivatives by finite differences in VASP, after a rough warm-up in PBEsol, 8 runs (80 to 116 atoms): 1,537 to 10,105 s each on 16 vCPUs (AMD EPYC, Intel Xeon).", "rev-vdW-DF2 forces in two fields along the normal in VASP, after a rough warm-up in PBEsol, 2 runs (80 to 116 atoms): 794 to 817 s each on 16 vCPUs (AMD EPYC, Intel Xeon).", "PBEsol relaxation in VASP, after a rough warm-up in PBEsol, 2 runs (80 to 116 atoms): 270 to 2,471 s each on 16 vCPUs (AMD EPYC).", "PBEsol force constants and dipole derivatives by finite differences in VASP, after a rough warm-up in PBEsol, 8 runs (80 to 116 atoms): 637 to 7,378 s each on 16 vCPUs (AMD EPYC).", "PBEsol Born charges by perturbation theory in VASP, after a rough warm-up in PBEsol, 2 runs (80 to 116 atoms): 1,192 to 2,519 s each on 16 vCPUs (AMD EPYC, Intel Xeon).", "PBEsol forces in two fields along the normal in VASP, after a rough warm-up in PBEsol, 2 runs (80 to 116 atoms): 228 to 550 s each on 16 vCPUs (AMD EPYC)."]}